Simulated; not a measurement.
{"formula": "Ag4AuZn3", "space_group": "Pmm2", "property": "electric field gradients and quadrupole couplings", "method": {"name": "r²SCAN", "program": "dft", "known_error": "These runs use's own PAW data, which differ from the ground state's."}, "notes": ["The gradients are for atoms at rest. Vzz is the tensor's principal value of largest size. A coupling is the size of eQVzz/h, for the isotope's tabulated quadrupole moment Q (Stone, IAEA, INDC(NDS)-0833, 2021). A site's number counts its element's sites in the structure's order.", "Spin–orbit coupling is left out, which can move the gradients at and beside Au. In our tests it moved some heavy elements' by next to nothing, and Bi's in Bi₂Se₃ by over half."], "caution": "Some of these results are doubtful; see the notes after them.", "values": {"sites": {"Ag1": {"Vzz_1e21_V_per_m2": -2.8, "asymmetry": 0.4}, "Ag2": {"Vzz_1e21_V_per_m2": -3.28, "asymmetry": 0.36}, "Ag3": {"Vzz_1e21_V_per_m2": 2.5, "asymmetry": 0.81}, "Ag4": {"Vzz_1e21_V_per_m2": 2.26, "asymmetry": 0.63}, "Au": {"Vzz_1e21_V_per_m2": 3.34, "asymmetry": 0.39, "Vzz_axis": "along b", "isotope": "197Au", "quadrupole_coupling_size_MHz": 44.2, "highest_NQR_line_MHz": 22.6}, "Zn1": {"Vzz_1e21_V_per_m2": 5.24, "asymmetry": 0.56, "isotope": "67Zn", "quadrupole_coupling_size_MHz": 15.5, "highest_NQR_line_MHz": 4.4}, "Zn2": {"Vzz_1e21_V_per_m2": 3.58, "asymmetry": 0.05, "isotope": "67Zn", "quadrupole_coupling_size_MHz": 10.6, "highest_NQR_line_MHz": 3.16}, "Zn3": {"Vzz_1e21_V_per_m2": 3.4, "asymmetry": 0.18, "isotope": "67Zn", "quadrupole_coupling_size_MHz": 10.0, "highest_NQR_line_MHz": 2.99}}}, "structure": {"cell": {"a": 2.864, "b": 4.273, "c": 10.574}, "sites": [["Ag", "1a", 0, 0, 0], ["Ag", "1b", 0, 0.5, 0.3308], ["Ag", "1c", 0.5, 0, 0.4803], ["Ag", "1d", 0.5, 0.5, 0.8491], ["Au", "1a", 0, 0, 0.7257], ["Zn", "1b", 0, 0.5, 0.5869], ["Zn", "1c", 0.5, 0, 0.231], ["Zn", "1d", 0.5, 0.5, 0.0986]], "relaxed_in": "r²SCAN", "starting_structure": "a calculated one from the Alexandria database"}, "ground_state": {"method": "r²SCAN", "program": "dft", "energy_above_hull_meV_per_atom": 41, "magnetic_order": "none"}, "notes_on_the_results": {"notes": ["By Löwdin's projections in the DFT code, Au's d orbitals hold 9.79 electrons, and dxy + dx²−y² − (dxz + dyz)/2 − dz² is +0.01, with z along the axis of Vzz. These counts move charge from anions to cations, so they compare only between sites with like neighbours, and to about 0.03 electron. A positive imbalance makes Vzz more positive, but uneven p orbitals, which aren't counted, often outweigh it.", "The gradient at Au is less sure than the known error says. Those of linear gold(I) were 11 to 38% too small, and those of square-planar gold(III) up to 1.9 mm/s off, most of all where the measured one is near zero.", "At Ag1, Ag2, Ag3, Ag4, Zn1, Zn2 and Zn3, a coarser mesh of k-points may change the gradient by up to a quarter, or by 0.04 × 10²¹ V/m² where it is small.", "Where the asymmetry is near 1, Vzz's sign and axis say little."]}, "run_times": {"this_property": ["r²SCAN single point with electric field gradients (8 atoms, 2,912 k-points): 3.2 min on 4 vCPUs (Intel Xeon).", "r²SCAN single point with electric field gradients on a coarser k-mesh as a check (8 atoms, 1,408 k-points): 35 s on 4 vCPUs (Intel Xeon).", "r²SCAN single point (8 atoms, 648 k-points): 78 s on 4 vCPUs (AMD EPYC).", "Together these used 20 vCPU-minutes."]}}